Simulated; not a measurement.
{"formula": "Tb2Cr2C3", "space_group": "C2/m", "property": "magnetic ground state among collinear orders", "method": {"name": "r²SCAN", "program": "our DFT code", "known_error": "On metals of V to Ni other than oxides and halides in our tests, it told rightly whether a magnet has a net moment or is an antiferromagnet in 82 of 96, made strong magnets' net moments 14% too large on average, and gave moments to 13 of 22 that have no magnetic order. Its competing phases and elements may have used one too. Put on one zero, their energies agreed within 0.13 meV per atom in nine of ten, but about one magnetic run in fifty ended in another state."}, "notes": ["The moments are spins alone, and a site's is that within a sphere whose radius is about 0.4 of its atom's shortest bond.", "A label such as C1 counts that element's sites, in the structure's order.", "Tb is calculated as trivalent, with its 4f electrons held in the core, so their moment and levels are left out. Its PAW file is pslibrary's, regenerated with an added f projector that was set by agreement with VASP.", "r²SCAN can give a metal moments that are too large, or that the real one lacks, and can choose the wrong order."], "caution": "Some of these results are doubtful; see the notes after them.", "values": {"magnetic_order_without_4f_moments": "antiferromagnetic", "kind_of_order_is_decided_in_this_method": true, "net_moment_without_4f_moments_μB_per_formula_unit": 0.0, "site_moments_without_4f_moments_μB": {"Cr": [0.77, -0.77], "C1": [0.1, -0.1], "C2": [0.04, -0.04]}, "list_of_orders": [{"order": "the ground state's order (spins opposed in all of the Cr–Cr pairs at 2.62 Å, none at 3.40 Å and none at 4.69 Å)", "energy_meV_per_magnetic_atom": -7.2}, {"order": "spins opposed in all of the Cr–Cr pairs at 2.62 Å, none at 3.40 Å and all at 4.69 Å", "energy_meV_per_magnetic_atom": -6.7}, {"order": "parallel spins", "energy_meV_per_magnetic_atom": 0}, {"order": "spins opposed in half of the Cr–Cr pairs at 2.62 Å, none at 3.40 Å and none at 4.69 Å (0.2 to 0.8 μB on Cr)", "energy_meV_per_magnetic_atom": 6.2}]}, "structure": {"cell": {"a": 10.386, "b": 3.405, "c": 5.572, "beta": 105.56}, "sites": [["Tb", "4i", 0.3951, 0, 0.6824], ["Cr", "4i", 0.1567, 0, 0.8916], ["C", "2a", 0, 0, 0], ["C", "4i", 0.2881, 0, 0.2266]], "relaxed_in": "r²SCAN", "starting_structure": "a calculated one from the Materials Project"}, "measured": ["The measured magnetic order of its Tb atoms is antiferromagnetic, at 1.8 K, by neutron diffraction, on a powder (Reehuis et al., Journal of Magnetism and Magnetic Materials, 2002). The calculation holds the 4f electrons of Tb in the core, and so leaves out their moments.", "The measured ordered moment of its Tb atoms is 8.81 μB, at 1.8 K, by neutron diffraction, on a powder (Reehuis et al., Journal of Magnetism and Magnetic Materials, 2002). The calculation holds the 4f electrons of Tb in the core, and so leaves out their moments.", "A real order can be non-collinear, or repeat over a longer distance than any of the few arrangements that are calculated.", "An ordered moment that is measured by neutrons includes the orbital part, and in an antiferromagnet is lowered by zero-point fluctuations of the spins, while a calculated one is the spin within a sphere."], "ground_state": {"method": "r²SCAN", "program": "our DFT code", "energy_above_hull_meV_per_atom": 0}, "notes_on_the_results": {"notes": ["By their coarse meshes of k-points, the list's energies can be several meV off.", "Spins are opposed in all of the Cr–Cr pairs at 2.62 Å and in none at 3.41 Å. The spins form alternating (101) layers, 2.1 Å apart.", "This is the lowest state found from 19 collinear starts. The list's distances and energies, per Cr, are from rougher runs with fewer k-points, on the structure relaxed from parallel spins. With the two compared states relaxed and with the full k-points, this state lies 8.8 meV per Cr below parallel spins. The list leaves out further states, from +9.8 up."]}}